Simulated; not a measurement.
{"fragment": "CH3C(CH2)OH", "formula": "C3H6O", "face": "Ru(10-11)", "about": "Part of a network of reactions for the thermal atomic layer deposition of Ru on itself. The slab was cut from the crystal at rev-vdW-DF2's lattice (a = 2.711, c = 4.276 Å), and is 6.5 Å thick, with its lowest 50% of atoms held. In rev-vdW-DF2 its surface energy is 10% above that of the lowest face that was tried, (0001). In rev-vdW-DF2's tests of this slab with Cl, CO and an adatom, a finer k-mesh than the energies' moved an energy of adsorption by up to 0.02 eV (1.0%), a wider cell (where the site was the same) by 0.008 eV (0.4%), and more held layers by 0.09 eV (4.8%), where the percentages are of those energies' mean size.", "method": "Plane-wave PAW DFT. rev-vdW-DF2 made the structures and vibrations, from starts that learned potentials proposed, and r²SCAN+rVV10, optB88-vdW and RPBE are single points on those structures. optB88-vdW is close kin to rev-vdW-DF2, so their agreement shows little, and RPBE has no dispersion, so it binds large fragments too weakly. A star marks what is adsorbed. Each fragment is alone in its cell on a clean face, where a film that grows is crowded and rough. Energies are electronic, with no zero-point energy unless they say so. The slab is Ru56, with its lowest 28 atoms held, in a cell of 0.93 nm² by 25 Å, with a dipole correction. Its k-mesh is 2×2 shifted for structures and 3×3 for energies, which are extrapolated from a Gaussian smearing of 0.2 eV. Each energy had a search for lower electronic states. rev-vdW-DF2's also tested for a magnet, and the other methods have spin only where it found one. Free molecules and solids were relaxed in rev-vdW-DF2 too, in cells and meshes of their own, and each method has one cutoff for them and the slab. Atoms count as bonded within 1.22 times the sum of their covalent radii plus 0.1 Å, and hollows of different stacking aren't told apart. Wavenumbers are with the slab held still, so by the reduced mass the stretch of a bond to one of its atoms is too low, by up to about half where that atom is much the lighter.", "search": "The learned potential PET-MAD relaxed 112 starts, which were made by docking it at random sites. It then tried 64 changes to the lowest. Another learned potential relaxed 144 more starts. DFT relaxed 5 of the proposed structures.", "known_errors": ["Against 9 binding energies of H, O and small molecules on Ru, Rh and Ir, derived from measurements, the mean absolute error was 0.33 eV (29% of the mean size) in rev-vdW-DF2, 0.49 (43%) in r²SCAN+rVV10, 0.33 (29%) in optB88-vdW and 0.29 (25%) in RPBE. In rev-vdW-DF2, all of them were too strong. RPBE's error is mostly that of NH₃ and two alkanes, which it binds too weakly or not at all. In rev-vdW-DF2, 7 differences between them of over 0.2 eV (0.61 on average) were 25% off, and 100% had the right sign. So rev-vdW-DF2 missed our pass mark (0.2 eV and 25%, with differences under 50% off and 85% right in sign). Trends between faces are barely tested. No measured case had a halogen, a precursor or a large ligand, or was on Mo or a compound.", "A random 75 early fragments were searched again, about three times as hard and from another seed. In rev-vdW-DF2 that found a state over 0.1 eV lower (3% of a mean formation energy) in 6 of them, by at most 0.8 eV. The larger ones among them had had about 50 to 65 starts on PET-MAD, where later ones have 112."], "adsorption_energy_eV": {"reaction": "CH3C(CH2)OH(g) → CH3C(CH2)OH*", "rev-vdW-DF2": -1.75, "r²SCAN+rVV10": -2.05, "optB88-vdW": -1.66, "RPBE": -0.5, "range": "1.55 eV, 104% of their mean size (0.39 eV without RPBE)", "signs": "agree"}, "formation_energy_eV": {"reaction": "3 CH4(g) + H2O(g) → CH3C(CH2)OH* + 4 H2(g)", "rev-vdW-DF2": 1.6, "r²SCAN+rVV10": 1.67, "optB88-vdW": 1.65, "RPBE": 3.22, "range": "1.62 eV, 80% of their mean size (0.07 eV without RPBE)", "signs": "agree"}, "desorption": {"about": "Whole, by detailed balance with an ideal gas, assuming that every collision sticks with no barrier, on 15 sites a nm². It may react sooner. The adsorbate's atoms vibrate harmonically on a rigid slab, with imaginary modes and those under 50 cm⁻¹ raised to that, which understates the entropy of what is loosely bound.", "°C": [200, 300, 400], "rev-vdW-DF2_zero_point_change_on_adsorbing_eV": -0.02, "free_energy_of_adsorption_at_10_Pa_eV": {"rev-vdW-DF2": [-0.4, -0.12, 0.16], "r²SCAN+rVV10": [-0.71, -0.42, -0.14], "optB88-vdW": [-0.32, -0.04, 0.24]}, "log10_rate_constant_per_s": {"rev-vdW-DF2": [-0.3, 2.9, 5.1], "r²SCAN+rVV10": [-3.5, 0.3, 2.9], "optB88-vdW": [0.6, 3.7, 5.8], "range": [4.1, 3.4, 2.9]}, "unbound_at_this_structure_or_too_weakly_bound_for_a_rate_in": ["RPBE"]}, "in_rev-vdW-DF2": {"bonded": "C to 2 Ru; H to 1 Ru; C to 1 Ru; O to 1 Ru", "bonds_to_the_slab_Å": {"C1–Ru(s)": [2.2, 2.31], "H3–Ru(s)": [1.97], "C4–Ru(s)": [2.14], "O9–Ru(s)": [2.25]}, "own_bonds_Å": {"C1–H3": 1.15, "C1–C4": 1.45, "C4–C5": 1.5, "C4–O9": 1.45}, "bader_charge_e": -0.26, "bader_charges_e": {"C1": -0.24, "C4": 0.29, "C5": 0.03, "O9": -1.04}, "work_function_eV": {"clean": 5.2, "with_it": 4.36}, "d_band_centre_of_the_bonded_atoms_when_clean_eV": -1.38, "largest_move_of_a_slab_atom_Å": 0.12, "wavenumbers_cm-1": "105 107 150 208 237 279 355 417 445 510 576 679 737 919 950 1002 1060 1105 1122 1278 1352 1384 1426 1427 2445 2907 2973 3023 3061 3425", "poses_and_their_eV_above_it_on_the_structures_mesh": [["C to 2 Ru; H to 1 Ru; C to 1 Ru; O to 1 Ru", 0.0], ["C to 2 Ru; C to 1 Ru; O to 1 Ru", 0.03], ["C to 1 Ru (×2); O to 1 Ru", 0.2], ["C to 3 Ru; C to 1 Ru; O to 1 Ru", 0.22], ["C to 2 Ru; C to 1 Ru", 0.3]], "structure_Å": "C1 0.00 0.00 1.83; H2 0.96 -0.15 2.33; H3 -0.36 1.08 1.97; C4 -1.04 -0.98 2.06; C5 -0.95 -2.03 3.12; H6 0.06 -2.45 3.15; H7 -1.65 -2.86 2.93; H8 -1.18 -1.60 4.11; O9 -2.35 -0.37 1.97; H10 -3.03 -1.08 2.04; Ru(s) -0.24 1.43 0.03; Ru(s) -0.25 -1.36 0.11; Ru(s) -2.52 0.02 -0.24"}, "run_times": ["a search for a fragment's poses with the learned potential PET-MAD (66 atoms): 370 s on 16 vCPUs (Intel Xeon).", "relaxations with a learned potential, and not DFT (66 atoms): 21 s on one shared H100.", "rev-vdW-DF2 relaxation of a slab, 6 runs (56 to 66 atoms): 27 to 236 s each on 16 vCPUs (AMD EPYC, Intel Xeon).", "rev-vdW-DF2 single point on a slab, with a search for lower electronic states, 3 runs (56 to 66 atoms): 19 to 386 s each on 16 vCPUs (AMD EPYC).", "r²SCAN+rVV10 single point on a slab, with a search for lower electronic states, 2 runs (56 to 66 atoms): 107 to 139 s each on 16 vCPUs (AMD EPYC).", "optB88-vdW single point on a slab, with a search for lower electronic states, 2 runs (56 to 66 atoms): 43 to 68 s each on 16 vCPUs (AMD EPYC, Intel Xeon).", "RPBE single point on a slab, with a search for lower electronic states, 2 runs (56 to 66 atoms): 29 to 33 s each on 16 vCPUs (AMD EPYC).", "rev-vdW-DF2 force constants of an adsorbate by finite differences in the DFT code, 2 runs (66 atoms): 450 to 730 s each on 16 vCPUs (AMD EPYC, Intel Xeon)."]}